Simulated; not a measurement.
{"formula": "Sr3Pd3Au", "space_group": "C2/m", "property": "orbital make-up of the electronic states", "method": {"name": "r²SCAN, with Löwdin's projections of the states", "program": "our DFT code", "known_error": "In our tests on 61 crystals, our DFT code and VASP agreed within 0.05 eV on a centre and 1 point on a share nine times in ten, but another choice of orbitals often changes a share by 10 to 60% of itself, and typically moves a centre by 0.1 eV, or by 0.3 for an early metal's d and 0.7 for a metal's p."}, "notes": ["Our DFT code projects the states on free atoms' orbitals, made orthogonal by Löwdin's method, and our own script averages over energy, so counts and shares are approximate.", "A shell's centre is the mean energy of the middle 80% of its filled states, over all its element's atoms, and its marks are the means around their 10% and 90% points. Its count includes its share of the bonds, so a formally empty shell has one too.", "Energies are from the Fermi level, and states are counted down to −12 eV. A shell may have gaps between its marks, so its centre is a mean and needn't be a level. Weight in a distant band can pull a mark far out, and the centre too.", "Densities of states are of both spins, and are converged to about 5%, except beside narrow peaks and in dips. Those at the Fermi level are averaged over about 0.1 eV, so beside a steep edge they take in its tail.", "The empty d shell of Sr is projected on for the shares, and not for the counts.", "The d shell of Sr is wide enough to take in part of the neighbours' states, so its weight at the Fermi level can be too high.", "These states are calculated without spin–orbit coupling, which would split Au 5d."], "caution": "Some of these results are doubtful; see the notes after them.", "structure": {"cell": {"a": 11.309, "b": 4.428, "c": 15.817, "beta": 111.6}, "sites": [["Sr", "4i", 0.0667, 0, 0.399], ["Sr", "4i", 0.1006, 0, 0.9245], ["Sr", "4i", 0.2556, 0, 0.2254], ["Pd", "4i", 0.3835, 0, 0.4419], ["Pd", "4i", 0.3909, 0, 0.9248], ["Pd", "4i", 0.4609, 0, 0.7766], ["Au", "4i", 0.2439, 0, 0.6267]], "relaxed_in": "r²SCAN", "starting_structure": "a calculated one from the Alexandria database"}, "values": {"filled_shells": {"Pd 4d": {"electrons_per_atom": 9.7, "centre_eV": -2.35, "lower_mark_eV": -3.5, "upper_mark_eV": -1.4}, "Au 5d": {"electrons_per_atom": 9.8, "centre_eV": -4.57, "lower_mark_eV": -5.1, "upper_mark_eV": -2.7}}, "states_at_the_fermi_level_per_eV_per_atom": 0.31, "mean_states_per_eV_per_atom_in_ranges_from_the_fermi_level": {"−1.5 to 0 eV": 0.61, "−0.3 to 0 eV": 0.32, "0 to 0.3 eV": 0.33, "0 to 1.5 eV": 0.42}, "shares_at_the_fermi_level_percent": {"Sr 4d": 37, "Pd 4d": 20, "Au 5d": 3, "the rest": 40}, "states_at_the_fermi_level_per_eV_per_atom_of_its_element": {"Sr 4d": 0.27, "Pd 4d": 0.14, "Au 5d": 0.074}}, "ground_state": {"method": "r²SCAN", "program": "our DFT code", "energy_above_hull_meV_per_atom": 76, "magnetic_order": "none"}, "notes_on_the_results": {"notes": ["Within 1.5 eV of the Fermi level the density of states, per eV and atom and averaged over about 0.1 eV, is highest (1.47) at the lower end of that range. Within 1.5 eV of the Fermi level it is lowest (0.29) at −0.10 eV.", "The rest of the states lies in shells that aren't named, such as most elements' outer s, or in no orbital, as between the atoms. At the Fermi level it is so large that the named shells are a poor description. Most metals' empty p shells aren't projected on, so their neighbours' counts and shares take in part of that weight."]}, "run_times": {"this_property": ["Our DFT code, r²SCAN single point with density of states, 2 runs (14 atoms, 9×9×9 k-mesh, 16×16×16 k-mesh for the density of states): 9.4 to 11 min each on 16 vCPUs (Intel Xeon).", "Of these, the runs added for the analysis of the shells (methods run: r²SCAN) used 2.5 vCPU-hours.", "Of these, the runs added for the analysis of the Fermi level (methods run: r²SCAN) used 2.9 vCPU-hours.", "A calculation may also rest on runs that weren't added for it."]}}